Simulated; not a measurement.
{"formula": "Zr2Co2Ir2ZnIn", "space_group": "P-4m2", "property": "Mössbauer parameters", "of": {"nucleus": "193Ir"}, "method": {"name": "r²SCAN", "program": "dft", "known_error": "These runs use the DFT code's usual PAW data, as the ground state did."}, "notes": ["The hyperfine field rests on the calculated magnetic order, leaves out its orbital and dipolar parts, which can be as large, and isn't given as a value. It has hardly been tested at this nucleus, and may be several times off.", "Spin–orbit coupling is left out, which can move the gradients at and beside Ir and In. In our tests it moved some heavy elements' by next to nothing, and Bi's in Bi₂Se₃ by over half.", "The gradients are those of the magnetic state, whose order, uneven filling of the orbitals or slight distortion can give a site a gradient or an asymmetry that the structure's symmetry forbids.", "The remaining notes are on the crystal's structure and ground state.", "r²SCAN puts the magnetic metals Cr, Fe and Co too low in energy beside many of their compounds, so one that has been made can seem unstable, most of all where that element is among its competing phases.", "r²SCAN can give a metal moments that are too large, or that the real one lacks, and can choose the wrong order."], "values": {"sites": {"Ir": {"isomer_shift_mm_per_s": 0.77, "quadrupole_splitting_mm_per_s": 0.09, "Vzz_1e21_V_per_m2": 0.56, "asymmetry": 0.34, "Vzz_axis": "at right angles to c", "contact_hyperfine_field_T": null}}}, "structure": {"cell": {"a": 4.477, "c": 6.299}, "sites": [["Zr", "1a", 0, 0, 0], ["Zr", "1c", 0.5, 0.5, 0.5], ["Co", "2g", 0, 0.5, 0.2403], ["Ir", "2g", 0, 0.5, 0.7573], ["Zn", "1b", 0.5, 0.5, 0], ["In", "1d", 0, 0, 0.5]], "relaxed_in": "r²SCAN", "starting_structure": "a calculated one from the Open Quantum Materials Database"}, "ground_state": {"method": "r²SCAN", "program": "dft", "energy_above_hull_meV_per_atom": 65, "magnetic_order": "antiferromagnetic"}, "notes_on_the_results": {"notes": ["The parameters are for atoms at rest. Velocities are for the γ ray of 73 keV. The splitting has the sign of eQVzz, for the ground level's tabulated quadrupole moment Q of +751 mb (Stone, IAEA, INDC(NDS)-0833, 2021).", "At Ir, a coarser mesh of k-points changes the quadrupole splitting by 0.02 mm/s.", "At Ir the calculation gives a contact hyperfine field of size 19.6 T.", "By Löwdin's projections in the DFT code, Ir's d orbitals hold 8.15 electrons, and dxy + dx²−y² − (dxz + dyz)/2 − dz² is +0.03, with z along the axis of Vzz. These counts move charge from anions to cations, so they compare only between sites with like neighbours, and to about 0.03 electron. A positive imbalance makes Vzz more positive, but uneven p orbitals, which aren't counted, often outweigh it.", "The isomer shift is against Ir metal, from the density at the nucleus by a straight line that is fitted to the measured shifts of 7 sites. So few sites make the known error itself unsure, and five of them are complex ions, which we calculated in salts of our own choice."]}, "run_times": {"this_property": ["r²SCAN single point with electric field gradients (8 atoms, 2,916 k-points, spin-polarised): 2.2 min on 16 vCPUs (Intel Xeon).", "r²SCAN single point with electric field gradients on a coarser k-mesh as a check (8 atoms, 1,372 k-points, spin-polarised): 8.7 min on 4 vCPUs (Intel Xeon).", "r²SCAN single point (8 atoms, 800 k-points, spin-polarised): 69 s on 16 vCPUs (AMD EPYC).", "Together these used 89 vCPU-minutes."]}}